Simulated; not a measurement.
{"step": "N2H4* → NH2NH* + H*", "covered_by": "Cl*, 8 in the cell, or 7.8 a nm²", "face": "Ir(111)", "about": "Part of a network of reactions for the thermal atomic layer deposition of Ir on itself. The slab was cut from the crystal at rev-vdW-DF2's lattice (a = 3.859 Å), and is 11.1 Å thick, with its lowest 67% of atoms held. In rev-vdW-DF2's tests of this slab with Cl, CO and an adatom, a finer k-mesh than the energies' moved an energy of adsorption by up to 0.02 eV (1.0%), a wider cell (where the site was the same) by 0.05 eV (2.3%), and more held layers by 0.06 eV (2.9%), where the percentages are of those energies' mean size.", "method": "Plane-wave PAW DFT in our DFT code. rev-vdW-DF2 made the structures and vibrations, from starts that learned potentials proposed, and r²SCAN+rVV10, optB88-vdW and RPBE are single points on those structures. optB88-vdW is close kin to rev-vdW-DF2, so their agreement shows little. RPBE has no dispersion, so it binds large fragments too weakly, to the slab and to each other. A star marks what is adsorbed. Energies are electronic, with no zero-point energy unless they say so. PET-MAD ran with D3 dispersion. The slab is Ir96, with its lowest 64 atoms held, in a cell of 1.03 nm² by 27.5 Å, with a dipole correction. Its k-mesh is 2×2 shifted for structures and 3×3 shifted for energies, which are extrapolated from a Gaussian smearing of 0.2 eV. Each energy had a search for lower electronic states. rev-vdW-DF2's also tested for a magnet, and the other methods have spin only where it found one. In a bond or a structure the slab's atoms are marked (s) and the layer's (l), and z is from the slab's highest atom under the layer alone. Atoms count as bonded within 1.22 times the sum of their covalent radii plus 0.1 Å, and hollows of different stacking aren't told apart. Wavenumbers are with the slab held still, so by the reduced mass the stretch of a bond to one of its atoms is too low, by up to about half where that atom is much the lighter. The layer is held still too, so the stretch of a heavy atom's bond to one of its light atoms can be several times too low. The layer's copies are spectators, and whatever the equation names is added to them. Every structure has that same count, which stay whole on the slab but are arranged anew, and its energy is taken against the layer alone, as its own search arranged it, which needn't be the lowest way. What is added can squeeze the spectators into the rest of a small cell, which can cost more than on a wide face at this coverage. Only a metal atom that is added, bare or in a complex, may bond to spectators, and not if one of its ligands is their like. Any other bond to one counts as another species, and so as another step. Whether such a layer would form, or last at a process's temperature, isn't tested here. Each reactant and product is at its lowest found, in a cell of its own with the whole layer.", "the_layer_alone_in_rev-vdW-DF2": {"copies_by_their_bonds": {"Cl to 1 Ir": 4, "Cl to 3 Ir": 4}}, "search": "The learned potential PET-MAD began 18 scans and 40 guesses with the bonds half made, tried tops in 80 further arrangements of the spectators, and refined the lowest. DFT tried 3 of its lowest paths, and a lower one may exist. Moves between sites, of the spectators too, are taken to be faster than the step.", "known_errors": ["Against 15 barriers of small molecules on Ru, Rh, Ir and NiAl, derived from measurements (three are those of functionals that match molecular beams, one of them RPBE), the mean absolute error was 0.41 eV (46% of the mean size) in rev-vdW-DF2, 0.50 (55%) in r²SCAN+rVV10, 0.35 (39%) in optB88-vdW and 0.16 (18%) in RPBE. On average rev-vdW-DF2 put the 7 from the gas 0.56 eV (77%) too low, the 5 splittings on the surface 0.29 eV (31%) too low and the 3 recombinations 0.28 eV (22%) too high. In rev-vdW-DF2, 29 differences between them of over 0.2 eV (0.87 on average) were 58% off, and 86% had the right sign. So rev-vdW-DF2 missed our pass mark (0.2 eV and 25%, with differences under 50% off and 85% right in sign). RPBE met it. Trends between faces are barely tested. No measured case had a halogen, a precursor or a large ligand, or was on Mo or a silicide.", "That check is of clean faces. Among spectators only two values were checked, water's binding among O on Ru and CO's barrier to burning among O on Rh (with 0.44 of a layer, against the measured 0.5), and the mean absolute error was 0.18 eV (20% of the mean size) in rev-vdW-DF2, 0.33 (37%) in r²SCAN+rVV10, 0.18 (21%) in optB88-vdW and 0.27 (30%) in RPBE. These are too few for a pass.", "A lower arrangement may exist. A fragment that is no step's reactant has seldom had such a start.", "Of 161 random states and tops on covered faces, a search twice as long from another seed found one lower by over 0.1 eV for 29 (18%), by 1.12 eV at most, and only a higher one for 25. It found one for 1 of the 2 that had none.", "In 14 random cases with no spin in the narrower cells, VASP's r²SCAN+rVV10 gave the saddles' heights over their two ends within 0.008 eV of this program's on average (1.0% of their mean size), and 0.04 eV at worst."], "outcome": "The top is a saddle that was converged on DFT's forces, with a negative curvature along its mode. DFT relaxations from its two sides gave the structures before and after it. Those could stop at 0.05 eV/Å, so either may be a shelf and no true minimum.", "top_above_the_reactants_eV": {"covered": {"rev-vdW-DF2": 1.68, "r²SCAN+rVV10": 1.86, "optB88-vdW": 1.69, "RPBE": 1.76, "range": "0.18 eV, 10% of their mean size (0.18 eV without RPBE)"}, "clean": {"rev-vdW-DF2": 0.69, "r²SCAN+rVV10": 0.74, "optB88-vdW": 0.71, "RPBE": 0.72}}, "top_above_the_free_molecule_eV": {"covered": {"rev-vdW-DF2": -0.54, "r²SCAN+rVV10": -0.65, "optB88-vdW": -0.53, "RPBE": 0.81, "range": "1.46 eV, 231% of their mean size (0.12 eV without RPBE)", "signs": "differ, but only by RPBE's"}, "clean": {"rev-vdW-DF2": -1.04, "r²SCAN+rVV10": -1.26, "optB88-vdW": -0.93, "RPBE": -0.02}}, "top_above_the_products_eV": {"covered": {"rev-vdW-DF2": 0.86, "r²SCAN+rVV10": 0.88, "optB88-vdW": 0.86, "RPBE": 0.9, "range": "0.04 eV, 5% of their mean size (0.02 eV without RPBE)"}, "clean": {"rev-vdW-DF2": 1.02, "r²SCAN+rVV10": 1.14, "optB88-vdW": 1.01, "RPBE": 0.96}}, "reaction_energy_eV": {"covered": {"rev-vdW-DF2": 0.82, "r²SCAN+rVV10": 0.98, "optB88-vdW": 0.83, "RPBE": 0.86, "range": "0.16 eV, 18% of their mean size (0.16 eV without RPBE)", "signs": "agree"}, "clean": {"rev-vdW-DF2": -0.33, "r²SCAN+rVV10": -0.4, "optB88-vdW": -0.3, "RPBE": -0.24}}, "rise_of_the_top_from_the_clean_face_eV": {"rev-vdW-DF2": 0.5, "r²SCAN+rVV10": 0.6, "optB88-vdW": 0.41, "RPBE": 0.82, "range": "0.41 eV, 70% of their mean size (0.19 eV without RPBE)", "signs": "agree"}, "rates": {"about": "By transition-state theory, at kT/h over the highest in free energy of the top and the two sides, with no tunnelling, diffusion or count of equivalent paths. Where two fragments meet, a constant is per site, and is to be multiplied by both coverages. The adsorbate's atoms vibrate harmonically on a rigid slab, with imaginary modes and those under 50 cm⁻¹ raised to that, which understates the entropy of what is loosely bound. They leave out the layer's own vibrations and the entropy of its arrangements.", "°C": [200, 300, 400], "forward": {"rev-vdW-DF2_zero_point_change_to_the_top_eV": -0.22, "rev-vdW-DF2_prefactor_over_the_top_at_300_°C_per_s": "1.3e+13", "log10_rate_constant_per_s": {"rev-vdW-DF2": [-2.5, 0.3, 2.3], "r²SCAN+rVV10": [-4.4, -1.3, 0.9], "optB88-vdW": [-2.6, 0.2, 2.2], "RPBE": [-3.3, -0.4, 1.7], "range": [1.9, 1.6, 1.4], "range_without_RPBE": [1.9, 1.6, 1.4]}}, "backward": {"rev-vdW-DF2_zero_point_change_to_the_top_eV": -0.07, "rev-vdW-DF2_prefactor_over_the_top_at_300_°C_per_s": "1.5e+13", "log10_rate_constant_per_s": {"rev-vdW-DF2": [4.7, 6.2, 7.3], "r²SCAN+rVV10": [4.5, 6.1, 7.2], "optB88-vdW": [4.7, 6.2, 7.3], "RPBE": [4.3, 5.9, 7.0], "range": [0.4, 0.3, 0.3], "range_without_RPBE": [0.2, 0.1, 0.1]}}, "from_the_gas": {"about": "Of an ideal gas that is trapped at every collision, and then either leaves or takes this step, on 15 sites a nm². It assumes a free way to where the path begins, which may be a ready hole in the layer, so the real chance may be orders of magnitude lower.", "collisions_per_site_and_s_at_10_Pa": [14000.0, 13000.0, 12000.0], "log10_chance_per_collision_if_the_way_in_is_free": {"rev-vdW-DF2": [0.0, -0.1, -0.4], "r²SCAN+rVV10": [0.0, 0.0, -0.1], "optB88-vdW": [0.0, -0.1, -0.5], "RPBE": [-12.6, -11.3, -10.3], "range": [12.6, 11.3, 10.2], "range_without_RPBE": [0.0, 0.1, 0.4]}}}, "in_rev-vdW-DF2": {"apart": {"N2H4*": "N to 1 Ir (×2)", "H*": "H to 1 Ir", "NH2NH*": "N to 2 Ir; N to 1 Ir"}, "along_the_path": {"before": {"eV_against_the_top_on_the_structures_mesh": -1.31, "parting_N1–H2_Å": 1.03, "bonded": "N to 1 Ir (×2)"}, "top": {"eV_against_the_top_on_the_structures_mesh": 0.0, "parting_N1–H2_Å": 1.62, "bonded": "N to 1 Ir (×2); H to 1 Ir"}, "after": {"eV_against_the_top_on_the_structures_mesh": -0.18, "parting_N1–H2_Å": 2.38, "bonded": "N to 1 Ir (×2); H to 1 Ir"}}, "at_the_top": {"bonds_to_the_slab_Å": {"N1–Ir(s)": [2.07], "H2–Ir(s)": [1.67], "N4–Ir(s)": [2.11]}, "own_bonds_Å": {"N1–H3": 1.03, "N1–N4": 1.44, "N4–H5": 1.04, "N4–H6": 1.03}, "bader_charge_e": 0.11, "bader_charges_e": {"N1": -0.6, "H2": 0.13, "H3": 0.4, "N4": -0.67, "H5": 0.43, "H6": 0.42}, "work_function_eV": {"the_layer_alone": 6.01, "with_it": 5.61}, "wavenumbers_cm-1": "709i 224 257 361 427 499 664 748 869 930 1094 1140 1243 1443 1541 3093 3267 3274", "to_the_nearest_spectators_Å": ["H5–Cl(l) 2.21", "H2–Cl(l) 2.52", "H6–Cl(l) 2.63"], "structure_Å": "N1 0.00 0.00 1.90; H2 -1.45 -0.51 1.41; H3 0.65 -0.27 2.66; N4 -0.41 1.38 1.98; H5 0.31 2.01 2.39; H6 -1.29 1.49 2.49; Ir(s) 0.62 -0.40 -0.03; Ir(s) -2.07 -0.44 -0.14; Ir(s) -0.70 1.93 -0.04; Cl(l) 1.07 4.08 2.32; Cl(l) -2.11 -2.88 2.01; Cl(l) -2.28 3.93 2.32"}}, "doubts": ["The barrier to getting through the layer from the gas has no estimate here, and may be what limits this step."], "run_times": ["a search for a fragment's layers with the learned potential PET-MAD (112 atoms): 2,053 s on 16 vCPUs (AMD EPYC).", "anneals by molecular dynamics, and relaxations with a learned potential, and not DFT (104 atoms): 101 s on one shared H100.", "relaxations with a learned potential, and not DFT (104 atoms): 1 s on one shared H100.", "rev-vdW-DF2 relaxation of a slab in our DFT code, 5 runs (104 atoms): 65 to 126 s each on 16 vCPUs (AMD EPYC, Intel Xeon).", "rev-vdW-DF2 single point on a slab in our DFT code, with a search for lower electronic states, 3 runs (104 to 110 atoms): 75 to 1,237 s each on 16 vCPUs (AMD EPYC, Intel Xeon).", "a search for a fragment's poses with the learned potential PET-MAD (102 atoms): 273 s on 16 vCPUs (AMD EPYC).", "a search for a step's saddles with the learned potential PET-MAD, 2 runs (102 to 110 atoms): 1,765 to 2,255 s each on 16 vCPUs (AMD EPYC, Intel Xeon).", "a search for a fragment's poses among spectators with the learned potential PET-MAD (110 atoms): 723 s on 16 vCPUs (AMD EPYC).", "rev-vdW-DF2 search for a saddle and its ends in our DFT code, with the learned potential PET-MAD choosing the steps (110 atoms): 2,263 s on 16 vCPUs (Intel Xeon).", "r²SCAN+rVV10 single point on a slab in our DFT code, with a search for lower electronic states, 2 runs (104 to 110 atoms): 242 to 657 s each on 16 vCPUs (AMD EPYC, Intel Xeon).", "optB88-vdW single point on a slab in our DFT code, with a search for lower electronic states, 2 runs (104 to 110 atoms): 56 to 142 s each on 16 vCPUs (AMD EPYC, Intel Xeon).", "RPBE single point on a slab in our DFT code, with a search for lower electronic states, 2 runs (104 to 110 atoms): 51 to 60 s each on 16 vCPUs (AMD EPYC).", "rev-vdW-DF2 force constants of an adsorbate by finite differences in our DFT code (110 atoms): 958 s on 16 vCPUs (AMD EPYC)."]}